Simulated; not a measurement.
{"formula": "Fe2IrGa", "space_group": "P4/mmm", "property": "relaxed structure and formation energy", "method": {"name": "r²SCAN", "program": "dft", "known_error": "On magnetic metals in our tests, it missed measured formation enthalpies by 0.08 eV per atom and volumes by 2% on average. Its competing phases and elements may have used any of our builds. Put on one zero, their energies agreed within 0.13 meV per atom in nine of ten, but about one magnetic run in fifty ended in another state."}, "notes": ["A learned potential took the relaxation's first steps, and DFT finished it. No distortion of lower symmetry was looked for, except any that an order of spins or orbitals brings, so the crystal may be unstable against one.", "The values with spin–orbit coupling rest on a further run, with no atom moved and the spins started along c. All the others leave it out.", "The hull is built from a list of measured and predicted phases of these elements, in the same method. Most of those were relaxed by a learned potential and then loosely by DFT, which in a few left the potential's cell as it was.", "In our tests the cohesive energies of 22 transition metals missed by 0.4 eV per atom on average, and a compound carries its elements' errors in proportion.", "The states at the Fermi level are averaged over about 0.1 eV.", "The formation energy is relative to ferromagnetic bcc Fe, fcc Ir and α-Ga.", "r²SCAN puts the magnetic metals Cr, Fe and Co too low in energy beside many of their compounds, so one that has been made can seem unstable, most of all where that element is among its competing phases. In our tests, the formation energies of CoSb, Co₂P, Zr₂Co, HfCo₂, FeGe, FeSi and Cr₃Si lay about 0.1 to 0.2 eV per atom above measured ones, but those of Pt's alloys with Cr or Fe (CrPt₃, FePt, FePt₃ and Fe₃Pt) lay about as far below.", "r²SCAN can give a metal moments that are too large, or that the real one lacks, and can choose the wrong order."], "caution": "Some of these results are doubtful; see the notes after them.", "structure": {"cell": {"a": 3.67, "c": 3.907}, "sites": [["Fe", "2e", 0, 0.5, 0.5], ["Ir", "1a", 0, 0, 0], ["Ga", "1c", 0.5, 0.5, 0]], "relaxed_in": "r²SCAN", "before_relaxation": {"source": "a calculated one from the Alexandria database", "space_group": "P4/mmm", "cell": {"a": 3.672, "c": 3.947}, "sites": [["Fe", "2e", 0, 0.5, 0.5], ["Ir", "1a", 0, 0, 0], ["Ga", "1c", 0.5, 0.5, 0]]}}, "values": {"formation_energy_eV_per_atom": -0.243, "energy_above_hull_meV_per_atom": 36, "cohesive_energy_eV_per_atom": 5.07, "band_gap_eV": 0.0, "states_at_fermi_level_per_eV_per_atom": 0.48, "unenhanced_sommerfeld_coefficient_mJ_per_K2_per_mol_of_atoms": 1.12, "density_g_per_cm3": 11.79, "volume_Å3_per_atom": 13.16, "magnetic_order": "ferromagnetic", "kind_of_order_is_decided_in_this_method": true, "net_moment_μB_per_formula_unit": 6.1, "formation_energy_with_spin_orbit_eV_per_atom": -0.24, "band_gap_with_spin_orbit_eV": 0.0, "states_at_fermi_level_with_spin_orbit_per_eV_per_atom": 0.46, "dimensions_of_bonding": 3, "is_polar": false, "nearest_neighbours_Å": {"Fe–Fe": 2.6, "Ir–Ga": 2.6}, "neighbours": {"Fe": "4 Fe at 2.60 Å, 4 Ir at 2.68 Å and 4 Ga at 2.68 Å [cuboctahedron]", "Ir": "4 Ga at 2.60 Å and 8 Fe at 2.68 Å [cuboctahedron]", "Ga": "4 Ir at 2.60 Å and 8 Fe at 2.68 Å [cuboctahedron]"}, "shortest_distances_of_other_pairs_Å": {"Ir–Ir": 3.67, "Ga–Ga": 3.67}, "lowest_mixture_of_other_formulas": [{"formula": "Fe13Ir3", "space_group": "P4/mmm", "share_of_atoms": 0.4, "formation_energy_eV_per_atom": -0.133, "structure_is_by_analogy": true}, {"formula": "Ir3Ga5", "space_group": "P-4n2", "share_of_atoms": 0.4, "formation_energy_eV_per_atom": -0.517, "structure_is_from": "the Materials Project"}, {"formula": "Fe7Ir", "space_group": "Im-3m", "share_of_atoms": 0.2, "formation_energy_eV_per_atom": -0.096, "structure_is_by_analogy": true}], "energy_above_that_mixture_meV_per_atom": 36}, "notes_on_the_results": {"notes": ["Another structure of this formula, one from OQMD in space group F-43m, lies 15 meV per atom below the crystal. That structure has a formation energy of −0.257 eV per atom and 13.0 Å³ per atom, and is listed with 4 atoms in its primitive cell. On its own mesh of k-points, that structure's gap is zero in r²SCAN."]}, "run_times": {"relaxation_and_ground_state": ["The learned potential PET-OMat, first guess at the structure, which DFT may not use (4 atoms): 8 s on 4 vCPUs (Intel Xeon).", "r²SCAN single point, 13 runs: from 4 s (4 atoms, 180 k-points, spin-polarised) to 38 s (16 atoms, 216 k-points, spin-polarised, light settings) on 4 vCPUs, summing to 3.0 min.", "r²SCAN single point, 2 runs (spin-polarised): 22 s (16 atoms, 216 k-points, light settings) and 28 s (8 atoms, 1,944 k-points) on 16 vCPUs (Intel Xeon).", "r²SCAN relaxation (4 atoms, 686 k-points, spin-polarised, 5 steps): 14 s on 4 vCPUs (Intel Xeon).", "r²SCAN relaxation, 3 runs (spin-polarised): from 18 s (8 atoms, 384 k-points, 4 steps) to 24 s (4 atoms, 3,888 k-points, 5 steps) on 16 vCPUs (Intel Xeon), summing to 60 s.", "r²SCAN single point with band energies (4 atoms, 3,888 k-points, bands at 354 k-points, spin-polarised): 14 s on 16 vCPUs (Intel Xeon).", "r²SCAN single point with density of states (4 atoms, 2,662 k-points, spin-polarised): 39 s on 4 vCPUs (Intel Xeon).", "r²SCAN+SOC single point with density of states (4 atoms, 2,662 k-points): 19 s on 16 vCPUs (Intel Xeon).", "Together these used 54 vCPU-minutes."]}}